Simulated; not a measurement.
{"formula": "CaMg30CrO32", "space_group": "P4/mmm", "property": "band gap", "method": {"name": "HSE06, without phonons or spin–orbit coupling", "program": "dft", "known_error": "In our tests on 44 magnetic insulators of 3d metals, HSE06 missed the measured gap, mostly an edge of absorption, by 0.7 eV on average, and was usually too wide."}, "notes": ["Whether the gap is direct is left open, since the calculated cell is nearly 32 copies of a smaller one, whose bands it folds together.", "Excitations within a partly filled d shell can absorb light far below this gap.", "The remaining notes are on the crystal's structure and ground state.", "r²SCAN+U can choose the wrong magnetic order, or give one to a crystal that really has none."], "caution": "The crystal's structure or ground state is in some doubt; see the notes after the results.", "structure": {"cell": {"a": 8.445, "c": 8.523}, "sites": [["Ca", "1a", 0, 0, 0], ["Mg", "1b", 0, 0, 0.5], ["Mg", "1d", 0.5, 0.5, 0.5], ["Mg", "2e", 0, 0.5, 0.5], ["Mg", "2f", 0, 0.5, 0], ["Mg", "4j", 0.2525, 0.2525, 0], ["Mg", "4k", 0.2502, 0.2502, 0.5], ["Mg", "8s", 0.2532, 0, 0.2533], ["Mg", "8t", 0.2512, 0.5, 0.2526], ["Cr", "1c", 0.5, 0.5, 0], ["O", "2g", 0, 0, 0.2622], ["O", "2h", 0.5, 0.5, 0.2661], ["O", "4i", 0, 0.5, 0.2515], ["O", "4l", 0.2628, 0, 0], ["O", "4m", 0.2516, 0, 0.5], ["O", "4n", 0.2521, 0.5, 0], ["O", "4o", 0.2476, 0.5, 0.5], ["O", "8r", 0.25, 0.25, 0.2495]], "relaxed_in": "r²SCAN+U (U = 1 eV on Cr)", "starting_structure": "a calculated one from the Materials Project"}, "values": {"band_gap_eV": 2.78, "gap_type": null, "least_direct_gap_eV": null, "sizes_of_the_largest_moments_within_atomic_spheres_μB": {"Cr": 3.17}}, "ground_state": {"method": "r²SCAN+U", "program": "dft", "energy_above_hull_meV_per_atom": 35, "band_gap_eV": 1.64, "magnetic_order": "ferromagnetic", "kind_of_order_is_decided_in_this_method": false}, "notes_on_the_results": {"notes": ["The remaining notes are on the crystal's structure and ground state.", "The lowest calculated mixture of competing phases rests on the fitted energy of Cr, with which that metal's compounds are usually off by 0.1 eV for each of its atoms, and seldom by over 0.3. Alloys and other metal-rich compounds of Cr are left out in r²SCAN+U, and one of them might lower the mixture.", "The magnetic order is undecided, since the lowest states are too close to rank with confidence. The spins lie 8.4 Å or more apart and hardly couple, so they would be paramagnetic at all but the lowest temperatures."]}, "run_times": {"this_property": ["HSE06 single point with band energies (64 atoms, 8 k-points, bands at 3 k-points, spin-polarised): 66 s on 32 vCPUs (Intel Xeon)."]}}